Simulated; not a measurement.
{"formula": "Cs2AgBiBr6", "space_group": "Fm-3m", "property": "the elastic constants, and the bulk, shear and Young's moduli", "method": {"name": "small strains, starting from the crystal as relaxed in rev-vdW-DF2", "program": "VASP 6.6.1", "run_in": "rev-vdW-DF2", "as_run": ["VASP strained the relaxed crystal, in rev-vdW-DF2."], "in_general": "The cell is strained slightly along each independent direction, its atoms are relaxed, and the elastic constants are read from the stresses, in the ground state's own method and magnetic order. The moduli are Hill's means for a dense polycrystal at 0 K. They say how a perfect crystal gives at first, and nothing of when it yields or breaks. Our DFT code, VASP or ABINIT gives the forces and stresses, and our own scripts fit the constants to them. Outside our DFT code they also relax the atoms, and they correct VASP's stress for its cutoff."}, "notes": ["VASP strained the relaxed crystal, in rev-vdW-DF2."], "values": {"bulk_modulus_in_GPa": 26, "shear_modulus_in_GPa": 10, "Young's_modulus_in_GPa": 26}, "structure": {"cell": {"a": 11.291}, "sites": [["Cs", "8c", 0.25, 0.25, 0.25], ["Ag", "4a", 0, 0, 0], ["Bi", "4b", 0.5, 0.5, 0.5], ["Br", "24e", 0.2468, 0, 0]], "relaxed_in": "rev-vdW-DF2", "starting_structure": "a calculated one from the Materials Project"}, "notes_on_the_results": {"notes": ["Elastic constants in GPa (atoms relaxed under strains of about 1%): C₁₁ = 44.3, C₁₂ = 16.2, C₄₄ = 7.5.", "A polycrystal, by Hill's mean: bulk modulus 25.6 GPa, shear modulus 9.7 GPa, Young's modulus 25.8 GPa, Poisson's ratio 0.33."]}, "run_times": {"this_calculation": ["The learned potential PET-OMat, finite-difference Hessian to precondition DFT's relaxation, 3 runs (10 atoms): 9 s each on 4 vCPUs (AMD EPYC), summing to 27 s.", "VASP, rev-vdW-DF2 relaxation in a fixed cell for the elastic constants, 3 runs (10 atoms, 4×4×4 k-mesh): from 49 s (1 step) to 5.7 min (2 steps) on 16 vCPUs (AMD EPYC), summing to 9.4 min.", "Together these used 2.5 vCPU-hours."]}}